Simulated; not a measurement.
{"formula": "ZnSb2O3Cl2", "space_group": "Pnma", "property": "orbital make-up of the electronic states", "method": {"name": "r²SCAN+rVV10, with Löwdin's projections of the states", "program": "our DFT code", "known_error": "In our tests on 61 crystals, our DFT code and VASP agreed within 0.05 eV on a centre and 1 point on a share nine times in ten, but another choice of orbitals often changes a share by 10 to 60% of itself, and typically moves a centre by 0.1 eV, or by 0.3 for an early metal's d and 0.7 for a metal's p."}, "notes": ["Our DFT code projects the states on free atoms' orbitals, made orthogonal by Löwdin's method, and our own script averages over energy, so counts and shares are approximate.", "A shell's centre is the mean energy of the middle 80% of its filled states, over all its element's atoms, and its marks are the means around their 10% and 90% points. Its count includes its share of the bonds, so a formally empty shell has one too.", "What a shell has below the lowest energy that is counted, as in the 2s bands of N, O and F, is left out, so its count can be short.", "In our tests against measurement (in arXiv:1505.05245 and arXiv:2007.11150), r²SCAN put the d states of Zn and Cd 1.6 to 3.2 eV too high.", "Energies are from the valence-band top, and states are counted down to −12 eV, or −17 for Zn 3d and Sb 5s. A shell may have gaps between its marks, so its centre is a mean and needn't be a level. Weight in a distant band can pull a mark far out, and the centre too.", "The shares of the highest filled and the lowest empty state are means over any states that are degenerate with them. Those within 0.3 eV can differ, since a flatter band nearby can outweigh that state.", "The rest of the states lies in shells that aren't named, such as most elements' outer s, or in no orbital, as between the atoms. Most metals' empty p shells aren't projected on, so their neighbours' counts and shares take in part of that weight.", "These states are calculated without spin–orbit coupling, which would split Sb 5p.", "The remaining notes are on the crystal's structure and ground state.", "The gap in r²SCAN+rVV10 is typically 20 to 30% too narrow, by our tests."], "values": {"filled_shells": {"Zn 3d": {"electrons_per_atom": 10.0, "centre_eV": -4.93, "lower_mark_eV": -5.4, "upper_mark_eV": -3.1}, "Sb 5s": {"electrons_per_atom": 1.6, "centre_eV": -5.5, "lower_mark_eV": -9.1, "upper_mark_eV": -0.4}, "Sb 5p": {"electrons_per_atom": 1.5, "centre_eV": -3.09, "lower_mark_eV": -5.4, "upper_mark_eV": -0.5}, "O 2p": {"electrons_per_atom": 5.1, "centre_eV": -2.89, "lower_mark_eV": -6.7, "upper_mark_eV": -0.7}, "Cl 3p": {"electrons_per_atom": 5.6, "centre_eV": -1.64, "lower_mark_eV": -4.1, "upper_mark_eV": -0.5}}, "shares_within_0.3_eV_of_the_valence_band_top_percent": {"O 2p": 42, "Cl 3p": 25, "Sb 5s": 18, "Sb 5p": 12, "Zn 3d": 1, "the rest": 2}, "shares_within_0.3_eV_of_the_conduction_band_bottom_percent": {"Sb 5p": 66, "O 2p": 8, "Cl 3p": 3, "Sb 5s": 1, "the rest": 22}, "shares_of_the_highest_filled_state_percent": {"O 2p": 45, "Cl 3p": 21, "Sb 5s": 18, "Sb 5p": 14, "Zn 3d": 1, "the rest": 2}, "shares_of_the_lowest_empty_state_percent": {"Sb 5p": 64, "O 2p": 9, "Cl 3p": 2, "Sb 5s": 1, "the rest": 24}}, "structure": {"cell": {"a": 16.98, "b": 5.546, "c": 6.44}, "sites": [["Zn", "4c", 0.0902, 0.25, 0.0206], ["Sb", "4c", 0.2428, 0.25, 0.7542], ["Sb", "4c", 0.3854, 0.25, 0.1807], ["O", "4c", 0.2836, 0.25, 0.0373], ["O", "8d", 0.1591, 0.0167, 0.8542], ["Cl", "4c", 0.1222, 0.25, 0.3584], ["Cl", "4c", 0.4713, 0.25, 0.6328]], "relaxed_in": "r²SCAN+rVV10", "starting_structure": "a measured one from the Crystallography Open Database"}, "ground_state": {"method": "r²SCAN+rVV10", "program": "our DFT code", "energy_above_hull_meV_per_atom": 0, "magnetic_order": "none"}, "run_times": {"this_property": ["Our DFT code, r²SCAN+rVV10 single point with density of states (32 atoms, 60 k-points, 360-point k-mesh for the density of states): 1.7 min on 16 vCPUs (AMD EPYC)."]}}